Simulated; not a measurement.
{"formula": "PtSnS", "space_group": "Pca2_1", "property": "band gap under pressure", "method": {"name": "r²SCAN, from cells of slightly less and more volume with the shape and atoms relaxed, at 0 K", "program": "dft", "known_error": "In our tests of r²SCAN on nine mostly stiff crystals without moments, the gap's dE/d ln V was on average 1.0 eV from the measured one and its dE/dP 7 meV per GPa, though a soft crystal's error per GPa can be many times that."}, "notes": ["The slopes leave out spin–orbit coupling, which can change them."], "caution": "Some of these results are doubtful; see the notes after them.", "structure": {"cell": {"a": 6.165, "b": 6.174, "c": 6.144}, "sites": [["Pt", "4a", 0.0072, 0.2359, 0], ["Sn", "4a", 0.1163, 0.6334, 0.1131], ["S", "4a", 0.1196, 0.1277, 0.3787]], "relaxed_in": "r²SCAN", "starting_structure": "a calculated one from the Open Quantum Materials Database"}, "values": {"gap_slope_with_pressure_meV_per_GPa": 22.1, "gap_slope_with_log_volume_eV": -2.79, "least_direct_gap_slope_with_log_volume_eV": -0.49, "hydrostatic_bulk_modulus_GPa": 126}, "ground_state": {"method": "r²SCAN", "program": "dft", "energy_above_hull_meV_per_atom": 0, "band_gap_eV": 0.75, "band_gap_with_spin_orbit_eV": 0.76, "magnetic_order": "none"}, "notes_on_the_results": {"notes": ["With 2% less and more volume (steps of 0.02 in ln V), and the shape and atoms relaxed, the pressure changes by +2.66 and −2.39 GPa, which is a bulk modulus of 126 GPa. Each 1% of volume changes a by 0.34%, b by 0.32% and c by 0.34%.", "The r²SCAN gap changes by +57 meV when squeezed and by −54 meV when stretched, so dE/d ln V is −2.79 eV and dE/dP is 22.1 meV per GPa.", "The least direct gap changes by +11 meV when squeezed and by −9 meV when stretched, so its dE/d ln V is −0.49 eV and its dE/dP is 3.9 meV per GPa.", "A slope of under 1 eV in the volume is within the method's error, so even its sign is unsure.", "The remaining notes are on the crystal's structure and ground state.", "At its size, the gap in r²SCAN is typically 20 to 40% too narrow, by our tests, and can be under half the real one."]}, "run_times": {"this_property": ["r²SCAN relaxation in a fixed cell, 6 runs (12 atoms, 200 k-points): from 11 s (1 step) to 28 s (4 steps) on 16 vCPUs (AMD EPYC), summing to 2.0 min.", "r²SCAN single point with band energies, 3 runs (12 atoms, 96 k-points, bands at 47 k-points): 29 to 31 s each on 4 vCPUs (AMD EPYC), summing to 90 s.", "Together these used 38 vCPU-minutes."]}}